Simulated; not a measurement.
{"formula": "Sc2Rh3Zn", "space_group": "P-3m1", "property": "Bader charges", "method": {"name": "r²SCAN, with Bader's analysis of the density", "program": "our DFT code", "known_error": "In our tests on over 100 crystals, our DFT code's and VASP's mean charges of an element differed by 0.01 e in the median, and by about 0.3 e at most, in perchlorates, where our DFT code's match a calculation with all the electrons."}, "notes": ["A Bader charge is not an oxidation state: in a salt it's usually smaller, and in an alloy it also counts how the atoms share the space.", "Our own script averages the atoms' charges, and gives any maximum of the density on a bond between two like atoms of a non-metal or metalloid to those atoms.", "Electrons between the atoms, as in an electride, count as an atom's unless the density has a maximum there."], "values": {"mean_charges_e": {"Sc": 1.57, "Rh": -1.12, "Zn": 0.21}, "mean_basin_volumes_Å3": {"Sc": 9.6, "Rh": 20.0, "Zn": 12.6}}, "structure": {"cell": {"a": 4.444, "c": 5.365}, "sites": [["Sc", "2d", "1/3", "2/3", 0.1856], ["Rh", "1a", 0, 0, 0], ["Rh", "2d", "1/3", "2/3", 0.6728], ["Zn", "1b", 0, 0, 0.5]], "relaxed_in": "r²SCAN", "starting_structure": "a calculated one from the Alexandria database"}, "ground_state": {"method": "r²SCAN", "program": "our DFT code", "energy_above_hull_meV_per_atom": 0, "magnetic_order": "none"}, "run_times": {"this_property": ["Our DFT code, r²SCAN single point with Bader charges (6 atoms, 972 k-points): 15 s on 4 vCPUs (AMD EPYC)."]}}